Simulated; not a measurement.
{"formula": "BaMgGaSn2", "space_group": "I-4m2", "property": "relaxed structure and formation energy", "method": {"name": "r²SCAN", "program": "dft", "known_error": "On alloys and other crystals with few anions or none in our tests, it missed measured formation enthalpies by 0.05 eV per atom and volumes by 1.5% on average. Its competing phases and elements may have used any of our builds. Put on one zero, their energies agreed within 0.13 meV per atom in nine of ten, but about one magnetic run in fifty ended in another state."}, "notes": ["A learned potential took the relaxation's first steps, and DFT finished it. No distortion of lower symmetry was looked for, except any that an order of spins or orbitals brings, so the crystal may be unstable against one.", "The values with spin–orbit coupling rest on a further run, with no atom moved. All the others leave it out.", "The hull is built from a list of measured and predicted phases of these elements, in the same method. Most of those were relaxed by a learned potential and then loosely by DFT, which in a few left the potential's cell as it was.", "The states at the Fermi level are averaged over about 0.1 eV.", "Our list of phases has no other structure of this formula, so none was compared.", "r²SCAN puts grey tin, the reference for Sn, about 0.1 eV per atom too far below white tin, the metal (against the real difference in Mehl et al., arXiv:2010.07168). So a metal's formation energy can be about 0.1 eV too high for each Sn atom, as our fit to measured intermetallics also finds, with a wide scatter. That changes its energy above the hull only where elemental Sn is a competing phase."], "values": {"formation_energy_eV_per_atom": -0.457, "energy_above_hull_meV_per_atom": 64, "cohesive_energy_eV_per_atom": 3.08, "band_gap_eV": 0.0, "states_at_fermi_level_per_eV_per_atom": 0.5, "unenhanced_sommerfeld_coefficient_mJ_per_K2_per_mol_of_atoms": 1.17, "density_g_per_cm3": 5.44, "volume_Å3_per_atom": 28.63, "magnetic_order": "none", "formation_energy_with_spin_orbit_eV_per_atom": -0.46, "band_gap_with_spin_orbit_eV": 0.0, "states_at_fermi_level_with_spin_orbit_per_eV_per_atom": 0.5, "dimensions_of_bonding": 3, "is_polar": false, "nearest_neighbours_Å": {"Ga–Sn": 2.89, "Mg–Sn": 2.89, "Ba–Sn": 3.7}, "neighbours": {"Ba": "8 Sn at 3.70 Å, 4 Mg at 3.95 Å and 4 Ga at 3.95 Å", "Mg": "4 Sn at 2.89 Å, 4 Ga at 3.37 Å and 4 Ba at 3.95 Å", "Ga": "4 Sn at 2.89 Å, 4 Mg at 3.37 Å and 4 Ba at 3.95 Å", "Sn": "2 Mg at 2.89 Å, 2 Ga at 2.89 Å, 1 Sn at 3.04 Å and 4 Ba at 3.70 Å"}, "lowest_mixture_of_other_formulas": [{"formula": "BaMg4Sn3", "space_group": "P4/mmm", "share_of_atoms": 0.4, "formation_energy_eV_per_atom": -0.464, "structure_is_by_analogy": true}, {"formula": "BaSn2", "space_group": "P-3m1", "share_of_atoms": 0.3, "formation_energy_eV_per_atom": -0.696, "structure_is_from": "the Materials Project"}, {"formula": "BaGa4", "space_group": "I4/mmm", "share_of_atoms": 0.25, "formation_energy_eV_per_atom": -0.509, "structure_is_from": "the Materials Project"}, {"formula": "Sn", "share_of_atoms": 0.05}], "energy_above_that_mixture_meV_per_atom": 64}, "structure": {"cell": {"a": 4.77, "c": 12.584}, "sites": [["Ba", "2a", 0, 0, 0], ["Mg", "2c", 0, 0.5, 0.25], ["Ga", "2d", 0, 0.5, 0.75], ["Sn", "4e", 0, 0, 0.3793]], "relaxed_in": "r²SCAN", "before_relaxation": {"source": "a calculated one from the Alexandria database", "space_group": "I-4m2", "cell": {"a": 4.796, "c": 12.74}, "sites": [["Ba", "2a", 0, 0, 0], ["Mg", "2c", 0, 0.5, 0.25], ["Ga", "2d", 0, 0.5, 0.75], ["Sn", "4e", 0, 0, 0.3802]]}}, "notes_on_the_results": {"notes": ["The formation energy is relative to bcc Ba, hcp Mg, α-Ga and grey Sn.", "No moments survive from a start with parallel spins."]}, "run_times": {"relaxation_and_ground_state": ["The learned potential PET-MAD, first guess at the structure, which DFT may not use (5 atoms): 17 s on 4 vCPUs (AMD EPYC).", "r²SCAN single point, 4 runs (5 atoms): from 6 s (243 k-points, light settings) to 11 s (800 k-points) on 4 vCPUs (AMD EPYC), summing to 35 s.", "r²SCAN relaxation (5 atoms, 256 k-points, 5 steps): 14 s on 4 vCPUs (AMD EPYC).", "r²SCAN single point with band energies (5 atoms, 288 k-points, bands at 153 k-points): 16 s on 4 vCPUs (AMD EPYC).", "r²SCAN single point with density of states (5 atoms, 147 k-points, 1,176-point k-mesh for the density of states): 17 s on 4 vCPUs (AMD EPYC).", "r²SCAN+SOC single point with density of states (5 atoms, 147 k-points, 1,176-point k-mesh for the density of states): 13 s on 16 vCPUs (AMD EPYC).", "Together these used 10 vCPU-minutes."]}}